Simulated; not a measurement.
{"formula": "SrTaO2N", "space_group": "Ima2", "property": "infrared spectrum", "method": {"name": "r²SCAN, from the harmonic vibrations at Γ and the Born charges", "program": "dft", "known_error": "In our tests of r²SCAN on 200 measured infrared and Raman lines of 41 crystals, half of the frequencies were within 1.6% and nine in ten within 7%, soft ones worst, but no intensity was compared with a measurement."}, "notes": ["By symmetry, the optical modes are 5A2, seen in Raman spectra alone; and 7A1 + 6B1 + 9B2, seen in both Raman and infrared spectra.", "Only a few kinds of bond are examined in naming a mode's motion, so it may also stretch others.", "The lines are at their harmonic, transverse frequencies, and a negative one is imaginary. Stability away from Γ wasn't calculated. Intensities are areas, averaged over directions and for a mole of the formula as it's written. A relative one has the largest as 100, and is null where symmetry forbids the line. Brackets give the direction of the field that is absorbed. Only the main shares of the kinetic energy are given.", "The values leave out spin–orbit coupling.", "The remaining notes are on the crystal's structure and ground state.", "The gap in r²SCAN is typically 20 to 30% too narrow, by our tests.", "With spin–orbit coupling a gap in r²SCAN is usually too narrow, so it needn't be nearer the real one than the gap without."], "caution": "Some of these results are doubtful; see the notes after them.", "structure": {"cell": {"a": 5.714, "b": 5.743, "c": 7.978}, "sites": [["Sr", "4b", 0.25, 0.2473, 0], ["Ta", "4b", 0.25, 0.7335, 0.2466], ["O", "4a", 0, 0, 0.2096], ["O", "4b", 0.25, 0.6975, 0.9895], ["N", "4a", 0, 0, 0.7644]], "relaxed_in": "r²SCAN", "starting_structure": "a calculated one from the Alexandria database"}, "values": {"infrared_active_lines": 22, "strongest_line_cm-1": null, "as_calculated_for_the_unstable_structure": {"strongest_line_cm-1": null, "its_intensity_km_per_mol": null, "total_intensity_km_per_mol": 12674, "highest_polar_longitudinal_frequency_cm-1": 1015, "lines": [{"frequency_cm-1": -125, "symmetry": "B1 (∥ a)", "relative_intensity": 100, "raman_active": true, "kinetic_energy": "O 58%, N 21%, Ta 21%"}, {"frequency_cm-1": 58, "symmetry": "A2", "relative_intensity": null, "raman_active": true, "kinetic_energy": "O 70%, N 21%"}, {"frequency_cm-1": 120, "symmetry": "B1 (∥ a)", "relative_intensity": 2, "raman_active": true, "kinetic_energy": "O 48%, N 47%"}, {"frequency_cm-1": 129, "symmetry": "B1 (∥ a)", "relative_intensity": 1, "raman_active": true, "kinetic_energy": "Sr 66%, Ta 19%"}, {"frequency_cm-1": 129, "symmetry": "A1 (∥ c)", "relative_intensity": 6, "raman_active": true, "kinetic_energy": "Sr 73%"}, {"frequency_cm-1": 131, "symmetry": "B2 (∥ b)", "relative_intensity": 3, "raman_active": true, "kinetic_energy": "Sr 82%, Ta 16%"}, {"frequency_cm-1": 136, "symmetry": "A2", "relative_intensity": null, "raman_active": true, "kinetic_energy": "Sr 91%"}, {"frequency_cm-1": 149, "symmetry": "B2 (∥ b)", "relative_intensity": 10, "raman_active": true, "kinetic_energy": "Sr 63%, Ta 28%"}, {"frequency_cm-1": 150, "symmetry": "A1 (∥ c)", "relative_intensity": 0, "raman_active": true, "kinetic_energy": "Sr 89%"}, {"frequency_cm-1": 171, "symmetry": "A1 (∥ c)", "relative_intensity": 26, "raman_active": true, "kinetic_energy": "O 65%, Ta 29%"}, {"frequency_cm-1": 178, "symmetry": "B2 (∥ b)", "relative_intensity": 48, "raman_active": true, "kinetic_energy": "O 52%, Sr 27%"}, {"frequency_cm-1": 204, "symmetry": "A1 (∥ c)", "relative_intensity": 11, "raman_active": true, "kinetic_energy": "O 42%, N 41%"}, {"frequency_cm-1": 238, "symmetry": "A2", "relative_intensity": null, "raman_active": true, "kinetic_energy": "O 48%, N 26%, Ta 25%"}, {"frequency_cm-1": 248, "symmetry": "B2 (∥ b)", "relative_intensity": 8, "raman_active": true, "kinetic_energy": "Ta 87%"}, {"frequency_cm-1": 254, "symmetry": "B1 (∥ a)", "relative_intensity": 0, "raman_active": true, "kinetic_energy": "O 73%, N 24%"}, {"frequency_cm-1": 255, "symmetry": "A2", "relative_intensity": null, "raman_active": true, "kinetic_energy": "Ta 74%, O 17%"}, {"frequency_cm-1": 262, "symmetry": "A1 (∥ c)", "relative_intensity": 8, "raman_active": true, "kinetic_energy": "Ta 86%"}, {"frequency_cm-1": 305, "symmetry": "B2 (∥ b)", "relative_intensity": 0, "raman_active": true, "kinetic_energy": "O 84%, N 15%"}, {"frequency_cm-1": 437, "symmetry": "A2", "relative_intensity": null, "raman_active": true, "kinetic_energy": "O 58%, N 41%"}, {"frequency_cm-1": 445, "symmetry": "A1 (∥ c)", "relative_intensity": 2, "raman_active": true, "kinetic_energy": "O 79%, N 21%"}, {"frequency_cm-1": 471, "symmetry": "B2 (∥ b)", "relative_intensity": 4, "raman_active": true, "kinetic_energy": "O 57%, N 42%"}, {"frequency_cm-1": 480, "symmetry": "B1 (∥ a)", "relative_intensity": 0, "raman_active": true, "kinetic_energy": "O 90%", "motion": "stretches Ta–O"}, {"frequency_cm-1": 529, "symmetry": "B2 (∥ b)", "relative_intensity": 5, "raman_active": true, "kinetic_energy": "O 70%, N 30%", "motion": "stretches Ta–O"}, {"frequency_cm-1": 587, "symmetry": "A1 (∥ c)", "relative_intensity": 20, "raman_active": true, "kinetic_energy": "O 81%, N 18%", "motion": "stretches Ta–O"}, {"frequency_cm-1": 611, "symmetry": "B2 (∥ b)", "relative_intensity": 16, "raman_active": true, "kinetic_energy": "O 77%, N 22%", "motion": "stretches Ta–O"}, {"frequency_cm-1": 627, "symmetry": "B1 (∥ a)", "relative_intensity": 66, "raman_active": true, "kinetic_energy": "N 91%", "motion": "stretches Ta–N"}, {"frequency_cm-1": 983, "symmetry": "B2 (∥ b)", "relative_intensity": 8, "raman_active": true, "kinetic_energy": "N 71%, O 28%", "motion": "stretches Ta–N"}]}}, "ground_state": {"method": "r²SCAN", "program": "dft", "energy_above_hull_meV_per_atom": 0, "magnetic_order": "none"}, "notes_on_the_results": {"notes": ["The mode at 125i cm⁻¹ would give the strongest line if its frequency were real. No line or strength counts as a value, since the structure is unstable.", "The Born charges, as means over directions and each element's atoms, are 2.47 for Sr, 8.46 for Ta, −3.23 for O and −4.47 for N. A line's dipole needn't follow from the mean Born charges, since their principal values run from 6.92 to 10.25 for Ta, from −5.63 to −1.96 for O and from −9.07 to −2.10 for N.", "An imaginary frequency means that in r²SCAN the crystal would distort along that vibration. Moving the atoms along the vibration at 125i cm⁻¹ would lower the space group to Cc."]}, "run_times": {"this_property": ["r²SCAN DFPT Γ-point phonons, permittivity and Born charges with their ground state (10 atoms, 192 k-points, 9×9×9 k-mesh for the density and further k-points of its own for the field's response): 76 s on 16 vCPUs (Intel Xeon)."]}}